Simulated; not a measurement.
{"formula": "Ca5AgZn2", "space_group": "I4/mcm", "property": "orbital make-up of the electronic states", "method": {"name": "r²SCAN, with Löwdin's projections of the states", "program": "our DFT code", "known_error": "In our tests on 61 crystals, our DFT code and VASP agreed within 0.05 eV on a centre and 1 point on a share nine times in ten, but another choice of orbitals often changes a share by 10 to 60% of itself, and typically moves a centre by 0.1 eV, or by 0.3 for an early metal's d and 0.7 for a metal's p."}, "notes": ["Our DFT code projects the states on free atoms' orbitals, made orthogonal by Löwdin's method, and our own script averages over energy, so counts and shares are approximate.", "A shell's centre is the mean energy of the middle 80% of its filled states, over all its element's atoms, and its marks are the means around their 10% and 90% points. Its count includes its share of the bonds, so a formally empty shell has one too.", "In our tests against measurement (in arXiv:1505.05245 and arXiv:2007.11150), r²SCAN put the d states of Zn and Cd 1.6 to 3.2 eV too high.", "Energies are from the Fermi level, and states are counted down to −12 eV, or −17 for Zn 3d. A shell may have gaps between its marks, so its centre is a mean and needn't be a level. Weight in a distant band can pull a mark far out, and the centre too.", "Densities of states are of both spins, and are converged to about 5%, except beside narrow peaks and in dips. Those at the Fermi level are averaged over about 0.1 eV, so beside a steep edge they take in its tail.", "The empty d shell of Ca is projected on for the shares, and not for the counts.", "The d shell of Ca is wide enough to take in part of the neighbours' states, so its weight at the Fermi level can be too high."], "caution": "Some of these results are doubtful; see the notes after them.", "structure": {"cell": {"a": 7.804, "c": 15.403}, "sites": [["Ca", "4c", 0, 0, 0], ["Ca", "16l", 0.1715, 0.6715, 0.1463], ["Ag", "4a", 0, 0, 0.25], ["Zn", "8h", 0.3847, 0.8847, 0]], "relaxed_in": "r²SCAN", "starting_structure": "a calculated one from the Alexandria database"}, "values": {"filled_shells": {"Ag 4d": {"electrons_per_atom": 9.9, "centre_eV": -4.87, "lower_mark_eV": -4.9, "upper_mark_eV": -4.8}, "Zn 3d": {"electrons_per_atom": 10.0, "centre_eV": -7.37, "lower_mark_eV": -7.6, "upper_mark_eV": -7.2}}, "states_at_the_fermi_level_per_eV_per_atom": 0.78, "mean_states_per_eV_per_atom_in_ranges_from_the_fermi_level": {"−1.5 to 0 eV": 0.54, "−0.3 to 0 eV": 0.68, "0 to 0.3 eV": 0.91, "0 to 1.5 eV": 0.87}, "shares_at_the_fermi_level_percent": {"Ca 3d": 55, "the rest": 44}, "states_at_the_fermi_level_per_eV_per_atom_of_its_element": {"Ca 3d": 0.7, "Ag 4d": 0.027, "Zn 3d": 0.007}}, "ground_state": {"method": "r²SCAN", "program": "our DFT code", "energy_above_hull_meV_per_atom": 0, "magnetic_order": "none"}, "notes_on_the_results": {"notes": ["Within 1.5 eV of the Fermi level the density of states, per eV and atom and averaged over about 0.1 eV, is highest (1.16) at the upper end of that range. Within 1.5 eV of the Fermi level it is lowest (0.40) at −1.10 eV.", "The rest of the states lies in shells that aren't named, such as most elements' outer s, or in no orbital, as between the atoms. At the Fermi level it is so large that the named shells are a poor description. Most metals' empty p shells aren't projected on, so their neighbours' counts and shares take in part of that weight."]}, "run_times": {"this_property": ["Our DFT code, r²SCAN single point with density of states, 2 runs (16 atoms, 5×5×5 k-mesh, 10×10×10 k-mesh for the density of states): 33 to 38 s each on 16 vCPUs (AMD EPYC).", "Of these, the runs added for the analysis of the shells (methods run: r²SCAN) used 10 vCPU-minutes.", "Of these, the runs added for the analysis of the Fermi level (methods run: r²SCAN) used 8.8 vCPU-minutes.", "A calculation may also rest on runs that weren't added for it."]}}